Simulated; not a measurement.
{"formula": "KGe3TaO9", "space_group": "P-6c2", "property": "electric field gradients and quadrupole couplings", "method": {"name": "r²SCAN", "program": "dft", "known_error": "In our tests on 74 crystals, 83 quadrupole couplings of various elements lay typically 10% from the measured ones, and within 25% four times in five, though small ones can be far off."}, "notes": ["The gradients are for atoms at rest. Vzz is the tensor's principal value of largest size. A coupling is the size of eQVzz/h, for the isotope's tabulated quadrupole moment Q (Stone, IAEA, INDC(NDS)-0833, 2021). A site's number counts its element's sites in the structure's order.", "Spin–orbit coupling is left out, which can move the gradients at and beside Ta. In our tests it moved some heavy elements' by next to nothing, and Bi's in Bi₂Se₃ by over half.", "The remaining notes are on the crystal's structure and ground state.", "In a wide-gap oxide of Ti, V, Nb, Ta, Mo or W, the gap in r²SCAN is typically 0 to 15% below the measured edge of absorption, by our tests."], "structure": {"cell": {"a": 6.99, "c": 10.215}, "sites": [["K", "2a", 0, 0, 0], ["Ge", "6k", 0.4485, 0.0429, 0.25], ["Ta", "2c", "1/3", "2/3", 0], ["O", "6k", 0.4013, 0.2676, 0.25], ["O", "12l", 0.1066, 0.429, 0.1099]], "relaxed_in": "r²SCAN", "starting_structure": "a measured one from the Crystallography Open Database"}, "values": {"sites": {"K": {"Vzz_1e21_V_per_m2": 1.77, "asymmetry": 0.0, "Vzz_axis": "along c", "isotope": "39K", "quadrupole_coupling_size_MHz": 2.58, "highest_NQR_line_MHz": 1.29}, "Ge": {"Vzz_1e21_V_per_m2": 4.85, "asymmetry": 0.45, "isotope": "73Ge", "quadrupole_coupling_size_MHz": 23.0, "highest_NQR_line_MHz": 3.77}, "Ta": {"Vzz_1e21_V_per_m2": -5.12, "asymmetry": 0.0, "isotope": "181Ta", "quadrupole_coupling_size_MHz": 393, "highest_NQR_line_MHz": 84.2}, "O1": {"Vzz_1e21_V_per_m2": 11.6, "asymmetry": 0.6, "isotope": "17O", "quadrupole_coupling_size_MHz": 7.2, "highest_NQR_line_MHz": 2.03}, "O2": {"Vzz_1e21_V_per_m2": 9.35, "asymmetry": 0.15, "isotope": "17O", "quadrupole_coupling_size_MHz": 5.79, "highest_NQR_line_MHz": 1.73}}}, "ground_state": {"method": "r²SCAN", "program": "dft", "energy_above_hull_meV_per_atom": 12, "magnetic_order": "none"}, "run_times": {"this_property": ["r²SCAN single point with electric field gradients (28 atoms, 108 k-points): 24 s on 4 vCPUs (AMD EPYC)."]}}